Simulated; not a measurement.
{"material": "amorphous AlGaO₃ on 4H-SiC", "family": "amorphous insulators on GaN and silicon carbide", "design": {"channel": "4H-SiC", "host": "Al", "guest": "Ga", "share": 0.5, "nitrogen": 0}, "what": "one periodic stack of amorphous AlGaO₃ and 4H-SiC(0001), with two interfaces", "formula": "Al23Ga23C120H24O81Si120", "method": "Quenched from the melt with the learned potential PET-MAD, and partly relaxed in r²SCAN with the channel's inner planes held. The barriers use this stack's line-up, HSE06 edges for the channel, and dielectric-dependent PBE0 edges for the vibrating glass. The channel is two mirrored halves, whose backs are capped with hydrogen and face each other across a gap.", "check_against_measurements": {"summary": "Barriers for holes were compared with 18 photoemission values from three groups, mostly of simple oxides on GaN. A change of insulator within one group's values was 0.63 eV off, against 1.03 eV for predicting no change, but among the metal oxides alone it was hardly better than predicting no change. Barriers for electrons failed the same check (1.6 eV off, no better than no change), and oxynitrides, the interface's own dipole and the other properties are unchecked.", "properties": {"barrier for holes": {"bar": "missed, with an error in a change of 0.63 eV, where 0.5 was allowed and predicting no change gives 1.03", "least_change_taken_as_resolved": "0.65 eV"}}, "failed": {"barrier for electrons": "an error in a change of 1.63 eV, against a bar of 0.50 and 1.60 for predicting no change"}}, "known_limit": "Against 12 measured cases on GaN and SiC, ten of this method's conduction edges were within about 0.8 eV, as often high as low. MgO's was about 3 eV too low, and that of an oxide of Al and Ti 1.5 eV too high. So a change in the barrier for electrons between insulators was no better than predicting none.", "caveats": ["By our own rule, a cell is partly crystallised if its cations' strongest Bragg peak is over half a perfect crystal's. Glassy ones have 0.15 to 0.4 of it, and some lie between.", "The hybrid's gaps of these glasses can miss those of real films by about 2 eV either way. Silica's is 9.9 eV against a measured 8.9 (Afanas'ev and Stesmans, 2000), and MgO's barriers on GaN are 2.3 eV for holes and 0.1 for electrons, against a measured 1.2 and 2.8 (Supardan and colleagues, 2019)."], "against_photoemission": "This very pair wasn't compared. In the check's Al₂O₃ on 4H-SiC, the insulator's conduction edge over the channel's valence edge is 0.82 eV below one group's measured value, and the barrier for holes is 0.71 eV above one group's measured value. In the check's Al₂Hf₂O₇ on 4H-SiC, the insulator's conduction edge over the channel's valence edge is 0.24 eV below one group's measured value, and the barrier for holes is 1.01 eV above one group's measured value. This design may miss by another amount.", "quench_ps": 13.8, "partly_crystallised": false, "strongest_bragg_peak_of_the_cations": 0.4, "barriers_ev": {"electrons": -0.224, "holes": 2.913}, "r2scan_gap_at_one_k_point_ev": 2.321, "largest_force_left_ev_angstrom": 0.069, "structure_from_learned_potential": {"lattice_angstrom": [[9.228, 5.328, 0.0], [-9.228, 5.328, 0.0], [0.0, 0.0, 44.562]], "sites_fractional": [["Si", 0.9996, 0.5022, 0.6151], ["Si", 0.1667, 0.8363, 0.6137], ["Si", 0.9983, 0.9972, 0.6159], ["Si", 0.1686, 0.3363, 0.6163], ["Si", 0.3342, 0.6709, 0.6152], ["Si", 0.3329, 0.1676, 0.6161], ["Si", 0.5019, 0.5007, 0.6162], ["Si", 0.6648, 0.8346, 0.615], ["Si", 0.5004, 0.0043, 0.6148], ["Si", 0.6683, 0.3341, 0.6152], ["Si", 0.8356, 0.6682, 0.6138], ["Si", 0.8333, 0.1702, 0.6158], ["C", 0.1667, 0.668, 0.6009], ["C", 0.3337, 0.0028, 0.6008], ["C", 0.1665, 0.1673, 0.6021], ["C", 0.3367, 0.5036, 0.6019], ["C", 0.5001, 0.837, 0.6009], ["C", 0.5001, 0.334, 0.602], ["C", 0.6671, 0.6677, 0.6014], ["C", 0.8328, 0.0016, 0.6018], ["C", 0.6661, 0.1687, 0.6006], ["C", 0.8324, 0.4998, 0.6007], ["C", 1.0, 0.833, 0.5997], ["C", 0.0016, 0.336, 0.6015], ["Si", 0.1665, 0.6666, 0.5585], ["Si", 0.3334, 0.0008, 0.5585], ["Si", 0.1665, 0.1667, 0.5592], ["Si", 0.334, 0.5006, 0.5591], ["Si", 0.5, 0.8341, 0.5586], ["Si", 0.4997, 0.3333, 0.559], ["Si", 0.6664, 0.6667, 0.5587], ["Si", 0.8333, 0.0004, 0.5591], ["Si", 0.6665, 0.167, 0.5585], ["Si", 0.8331, 0.4996, 0.5584], ["Si", 0.9999, 0.8333, 0.5581], ["Si", 0.0004, 0.3337, 0.559], ["C", 0.1667, 0.5, 0.5445], ["C", 0.3333, 0.8333, 0.5445], ["C", 0.1667, 1.0, 0.5445], ["C", 0.3333, 0.3333, 0.5445], ["C", 0.5, 0.6667, 0.5445], ["C", 0.5, 0.1667, 0.5445], ["C", 0.6667, 0.5, 0.5445], ["C", 0.8333, 0.8333, 0.5445], ["C", 0.6667, 1.0, 0.5445], ["C", 0.8333, 0.3333, 0.5445], ["C", 0.0, 0.6667, 0.5445], ["C", 0.0, 0.1667, 0.5445], ["Si", 0.1667, 0.5, 0.502], ["Si", 0.3333, 0.8333, 0.502], ["Si", 0.1667, 1.0, 0.502], ["Si", 0.3333, 0.3333, 0.502], ["Si", 0.5, 0.6667, 0.502], ["Si", 0.5, 0.1667, 0.502], ["Si", 0.6667, 0.5, 0.502], ["Si", 0.8333, 0.8333, 0.502], ["Si", 0.6667, 1.0, 0.502], ["Si", 0.8333, 0.3333, 0.502], ["Si", 0.0, 0.6667, 0.502], ["Si", 0.0, 0.1667, 0.502], ["C", 0.1667, 0.6667, 0.4878], ["C", 0.3333, 0.0, 0.4878], ["C", 0.1667, 0.1667, 0.4878], ["C", 0.3333, 0.5, 0.4878], ["C", 0.5, 0.8333, 0.4878], ["C", 0.5, 0.3333, 0.4878], ["C", 0.6667, 0.6667, 0.4878], ["C", 0.8333, 0.0, 0.4878], ["C", 0.6667, 0.1667, 0.4878], ["C", 0.8333, 0.5, 0.4878], ["C", 0.0, 0.8333, 0.4878], ["C", 0.0, 0.3333, 0.4878], ["Si", 0.1667, 0.6667, 0.4454], ["Si", 0.3333, 0.0, 0.4454], ["Si", 0.1667, 0.1667, 0.4454], ["Si", 0.3333, 0.5, 0.4454], ["Si", 0.5, 0.8333, 0.4454], ["Si", 0.5, 0.3333, 0.4454], ["Si", 0.6667, 0.6667, 0.4454], ["Si", 0.8333, 0.0, 0.4454], ["Si", 0.6667, 0.1667, 0.4454], ["Si", 0.8333, 0.5, 0.4454], ["Si", 0.0, 0.8333, 0.4454], ["Si", 0.0, 0.3333, 0.4454], ["C", 1.0, 0.5, 0.4315], ["C", 0.1667, 0.8333, 0.4315], ["C", 0.0, 0.0, 0.4315], ["C", 0.1667, 0.3333, 0.4315], ["C", 0.3333, 0.6667, 0.4315], ["C", 0.3333, 0.1667, 0.4315], ["C", 0.5, 0.5, 0.4315], ["C", 0.6667, 0.8333, 0.4315], ["C", 0.5, 1.0, 0.4315], ["C", 0.6667, 0.3333, 0.4315], ["C", 0.8333, 0.6667, 0.4315], ["C", 0.8333, 0.1667, 0.4315], ["Si", 1.0, 0.5, 0.389], ["Si", 0.1667, 0.8333, 0.389], ["Si", 0.0, 0.0, 0.389], ["Si", 0.1667, 0.3333, 0.389], ["Si", 0.3333, 0.6667, 0.389], ["Si", 0.3333, 0.1667, 0.389], ["Si", 0.5, 0.5, 0.389], ["Si", 0.6667, 0.8333, 0.389], ["Si", 0.5, 1.0, 0.389], ["Si", 0.6667, 0.3333, 0.389], ["Si", 0.8333, 0.6667, 0.389], ["Si", 0.8333, 0.1667, 0.389], ["C", 0.1667, 0.6667, 0.3748], ["C", 0.3333, 0.0, 0.3748], ["C", 0.1667, 0.1667, 0.3748], ["C", 0.3333, 0.5, 0.3748], ["C", 0.5, 0.8333, 0.3748], ["C", 0.5, 0.3333, 0.3748], ["C", 0.6667, 0.6667, 0.3748], ["C", 0.8333, 0.0, 0.3748], ["C", 0.6667, 0.1667, 0.3748], ["C", 0.8333, 0.5, 0.3748], ["C", 0.0, 0.8333, 0.3748], ["C", 0.0, 0.3333, 0.3748], ["H", 0.1667, 0.6667, 0.3508], ["H", 0.3333, 0.0, 0.3508], ["H", 0.1667, 0.1667, 0.3508], ["H", 0.3333, 0.5, 0.3508], ["H", 0.5, 0.8333, 0.3508], ["H", 0.5, 0.3333, 0.3508], ["H", 0.6667, 0.6667, 0.3508], ["H", 0.8333, 0.0, 0.3508], ["H", 0.6667, 0.1667, 0.3508], ["H", 0.8333, 0.5, 0.3508], ["H", 0.0, 0.8333, 0.3508], ["H", 0.0, 0.3333, 0.3508], ["Si", 0.9964, 0.4999, 0.0005], ["Si", 0.1677, 0.834, 0.0012], ["Si", 0.9996, 0.9995, 0.0004], ["Si", 0.1601, 0.3337, 0.9975], ["Si", 0.3252, 0.6623, 0.001], ["Si", 0.3312, 0.1641, 0.9975], ["Si", 0.4991, 0.5084, 0.9976], ["Si", 0.6658, 0.8364, 0.0016], ["Si", 0.4965, 0.9971, 0.0009], ["Si", 0.6684, 0.3375, 0.999], ["Si", 0.8314, 0.6659, 0.998], ["Si", 0.8329, 0.1691, 0.0008], ["C", 0.1623, 0.6656, 0.0151], ["C", 0.3336, 0.0018, 0.0148], ["C", 0.166, 0.1691, 0.0125], ["C", 0.3281, 0.4969, 0.0131], ["C", 0.4955, 0.8302, 0.0147], ["C", 0.4982, 0.3363, 0.0111], ["C", 0.6671, 0.6691, 0.0137], ["C", 0.834, 0.0029, 0.0141], ["C", 0.6645, 0.1662, 0.0135], ["C", 0.8322, 0.5021, 0.0143], ["C", 0.9987, 0.8329, 0.0135], ["C", 0.9978, 0.3335, 0.0144], ["Si", 0.1657, 0.6664, 0.0569], ["Si", 0.3336, 0.0008, 0.0567], ["Si", 0.1671, 0.1677, 0.0557], ["Si", 0.3322, 0.4988, 0.0559], ["Si", 0.4988, 0.8323, 0.0568], ["Si", 0.4995, 0.334, 0.0551], ["Si", 0.6667, 0.6665, 0.0561], ["Si", 0.8338, 0.0007, 0.0567], ["Si", 0.6663, 0.1668, 0.0563], ["Si", 0.8331, 0.5007, 0.0563], ["Si", 0.9995, 0.8329, 0.0562], ["Si", 0.9999, 0.3333, 0.0566], ["C", 0.1667, 0.5, 0.0705], ["C", 0.3333, 0.8333, 0.0705], ["C", 0.1667, 1.0, 0.0705], ["C", 0.3333, 0.3333, 0.0705], ["C", 0.5, 0.6667, 0.0705], ["C", 0.5, 0.1667, 0.0705], ["C", 0.6667, 0.5, 0.0705], ["C", 0.8333, 0.8333, 0.0705], ["C", 0.6667, 1.0, 0.0705], ["C", 0.8333, 0.3333, 0.0705], ["C", 0.0, 0.6667, 0.0705], ["C", 0.0, 0.1667, 0.0705], ["Si", 0.1667, 0.5, 0.113], ["Si", 0.3333, 0.8333, 0.113], ["Si", 0.1667, 1.0, 0.113], ["Si", 0.3333, 0.3333, 0.113], ["Si", 0.5, 0.6667, 0.113], ["Si", 0.5, 0.1667, 0.113], ["Si", 0.6667, 0.5, 0.113], ["Si", 0.8333, 0.8333, 0.113], ["Si", 0.6667, 1.0, 0.113], ["Si", 0.8333, 0.3333, 0.113], ["Si", 0.0, 0.6667, 0.113], ["Si", 0.0, 0.1667, 0.113], ["C", 0.1667, 0.6667, 0.1272], ["C", 0.3333, 0.0, 0.1272], ["C", 0.1667, 0.1667, 0.1272], ["C", 0.3333, 0.5, 0.1272], ["C", 0.5, 0.8333, 0.1272], ["C", 0.5, 0.3333, 0.1272], ["C", 0.6667, 0.6667, 0.1272], ["C", 0.8333, 0.0, 0.1272], ["C", 0.6667, 0.1667, 0.1272], ["C", 0.8333, 0.5, 0.1272], ["C", 0.0, 0.8333, 0.1272], ["C", 0.0, 0.3333, 0.1272], ["Si", 0.1667, 0.6667, 0.1695], ["Si", 0.3333, 0.0, 0.1695], ["Si", 0.1667, 0.1667, 0.1695], ["Si", 0.3333, 0.5, 0.1695], ["Si", 0.5, 0.8333, 0.1695], ["Si", 0.5, 0.3333, 0.1695], ["Si", 0.6667, 0.6667, 0.1695], ["Si", 0.8333, 0.0, 0.1695], ["Si", 0.6667, 0.1667, 0.1695], ["Si", 0.8333, 0.5, 0.1695], ["Si", 0.0, 0.8333, 0.1695], ["Si", 0.0, 0.3333, 0.1695], ["C", 1.0, 0.5, 0.1835], ["C", 0.1667, 0.8333, 0.1835], ["C", 0.0, 0.0, 0.1835], ["C", 0.1667, 0.3333, 0.1835], ["C", 0.3333, 0.6667, 0.1835], ["C", 0.3333, 0.1667, 0.1835], ["C", 0.5, 0.5, 0.1835], ["C", 0.6667, 0.8333, 0.1835], ["C", 0.5, 1.0, 0.1835], ["C", 0.6667, 0.3333, 0.1835], ["C", 0.8333, 0.6667, 0.1835], ["C", 0.8333, 0.1667, 0.1835], ["Si", 1.0, 0.5, 0.226], ["Si", 0.1667, 0.8333, 0.226], ["Si", 0.0, 0.0, 0.226], ["Si", 0.1667, 0.3333, 0.226], ["Si", 0.3333, 0.6667, 0.226], ["Si", 0.3333, 0.1667, 0.226], ["Si", 0.5, 0.5, 0.226], ["Si", 0.6667, 0.8333, 0.226], ["Si", 0.5, 1.0, 0.226], ["Si", 0.6667, 0.3333, 0.226], ["Si", 0.8333, 0.6667, 0.226], ["Si", 0.8333, 0.1667, 0.226], ["C", 0.1667, 0.6667, 0.2402], ["C", 0.3333, 0.0, 0.2402], ["C", 0.1667, 0.1667, 0.2402], ["C", 0.3333, 0.5, 0.2402], ["C", 0.5, 0.8333, 0.2402], ["C", 0.5, 0.3333, 0.2402], ["C", 0.6667, 0.6667, 0.2402], ["C", 0.8333, 0.0, 0.2402], ["C", 0.6667, 0.1667, 0.2402], ["C", 0.8333, 0.5, 0.2402], ["C", 0.0, 0.8333, 0.2402], ["C", 0.0, 0.3333, 0.2402], ["H", 0.1667, 0.6667, 0.2642], ["H", 0.3333, 0.0, 0.2642], ["H", 0.1667, 0.1667, 0.2642], ["H", 0.3333, 0.5, 0.2642], ["H", 0.5, 0.8333, 0.2642], ["H", 0.5, 0.3333, 0.2642], ["H", 0.6667, 0.6667, 0.2642], ["H", 0.8333, 0.0, 0.2642], ["H", 0.6667, 0.1667, 0.2642], ["H", 0.8333, 0.5, 0.2642], ["H", 0.0, 0.8333, 0.2642], ["H", 0.0, 0.3333, 0.2642], ["Ga", 0.0651, 0.0822, 0.7328], ["O", 0.5731, 0.5111, 0.8498], ["O", 0.3393, 0.3639, 0.7074], ["Al", 0.9956, 0.7923, 0.8458], ["O", 0.3245, 0.8423, 0.6955], ["O", 0.5662, 0.8831, 0.756], ["O", 0.158, 0.7047, 0.7546], ["O", 0.4998, 0.0139, 0.6524], ["O", 0.4889, 0.3153, 0.7511], ["Ga", 0.4634, 0.3324, 0.6825], ["O", 0.9637, 0.4026, 0.9131], ["O", 0.5503, 0.7639, 0.8691], ["Ga", 0.718, 0.0315, 0.7346], ["Ga", 0.2337, 0.0045, 0.7895], ["Ga", 0.1679, 0.6615, 0.6765], ["Ga", 0.5819, 0.4046, 0.8817], ["O", 0.2436, 0.493, 0.8368], ["O", 0.8396, 0.6662, 0.6513], ["O", 0.1336, 0.8276, 0.8114], ["Al", 0.2349, 0.7351, 0.825], ["Al", 0.2875, 0.3261, 0.9046], ["Ga", 0.3744, 0.4287, 0.833], ["Ga", 0.1667, 0.549, 0.7414], ["O", 0.0252, 0.8165, 0.9159], ["O", 0.7012, 0.7235, 0.9131], ["O", 0.4897, 0.9767, 0.9638], ["Ga", 0.966, 0.6403, 0.7872], ["O", 0.2859, 0.7678, 0.8637], ["O", 0.1686, 0.8468, 0.6509], ["O", 0.8274, 0.661, 0.9619], ["O", 0.4102, 0.8272, 0.8098], ["O", 0.9658, 0.246, 0.8104], ["O", 0.8217, 0.1803, 0.6513], ["Al", 0.7464, 0.8768, 0.8841], ["O", 0.1577, 0.9388, 0.8648], ["O", 0.182, 0.3478, 0.6519], ["O", 0.5173, 0.498, 0.6539], ["Ga", 0.9836, 0.132, 0.9378], ["O", 0.3062, 0.1501, 0.8153], ["Al", 0.5137, 0.968, 0.7842], ["O", 0.4438, 0.4402, 0.7945], ["O", 0.3961, 0.0211, 0.7675], ["O", 0.9913, 0.9707, 0.6512], ["O", 0.3014, 0.6564, 0.9643], ["O", 0.2823, 0.4941, 0.9088], ["O", 0.8418, 0.8074, 0.861], ["O", 0.7807, 0.4546, 0.7745], ["Al", 0.3291, 0.8241, 0.9434], ["O", 0.1265, 0.9777, 0.7555], ["Ga", 0.3681, 0.6857, 0.8886], ["Al", 0.6977, 0.1895, 0.6756], ["Al", 0.9907, 0.8378, 0.6749], ["O", 0.013, 0.6566, 0.8682], ["O", 0.995, 0.5207, 0.6519], ["O", 0.8961, 0.351, 0.8522], ["O", 0.2026, 0.6857, 0.9167], ["O", 0.8128, 0.0149, 0.915], ["Ga", 0.6119, 0.4661, 0.7772], ["O", 0.3327, 0.5486, 0.7542], ["O", 0.8355, 0.1729, 0.9621], ["O", 0.9925, 0.4847, 0.9637], ["Ga", 0.654, 0.004, 0.9372], ["Ga", 0.4767, 0.1597, 0.9157], ["O", 0.757, 0.0122, 0.8562], ["O", 0.9229, 0.7083, 0.7514], ["Al", 0.8401, 0.6816, 0.9228], ["O", 0.636, 0.6233, 0.7522], ["O", 0.6673, 0.8529, 0.9649], ["Al", 0.0601, 0.42, 0.8283], ["Ga", 0.8149, 0.3581, 0.7428], ["Al", 0.8041, 0.1651, 0.8345], ["Ga", 0.1043, 0.813, 0.7309], ["O", 0.3187, 0.1399, 0.9612], ["O", 0.9926, 0.3826, 0.7551], ["O", 0.7715, 0.5006, 0.8993], ["O", 0.5024, 0.5452, 0.962], ["O", 0.6402, 0.7578, 0.811], ["O", 0.8359, 0.8043, 0.7003], ["Ga", 0.6552, 0.6783, 0.677], ["Al", 0.9135, 0.4757, 0.882], ["O", 0.6573, 0.1712, 0.9206], ["O", 0.6401, 0.8152, 0.6517], ["O", 0.0783, 0.5729, 0.8096], ["O", 0.4629, 0.159, 0.7009], ["O", 0.3455, 0.1655, 0.6536], ["Ga", 0.3448, 0.3747, 0.7527], ["Al", 0.1661, 0.8041, 0.8908], ["O", 0.6881, 0.5235, 0.6986], ["O", 0.3324, 0.6884, 0.6519], ["O", 0.4879, 0.8058, 0.9232], ["O", 0.1637, 0.5097, 0.7011], ["Al", 0.1739, 0.3484, 0.6904], ["O", 0.0415, 0.1853, 0.7047], ["Ga", 0.5872, 0.8683, 0.8323], ["O", 0.1424, 0.154, 0.9162], ["Al", 0.837, 0.5083, 0.6765], ["O", 0.1857, 0.841, 0.9648], ["O", 0.65, 0.027, 0.6973], ["O", 0.663, 0.17, 0.7492], ["Al", 0.5701, 0.7017, 0.9404], ["O", 0.2945, 0.2926, 0.8648], ["O", 0.8029, 0.3516, 0.7014], ["Al", 0.9964, 0.233, 0.7721], ["Ga", 0.3057, 0.1234, 0.8552], ["Ga", 0.5144, 0.6982, 0.7446], ["O", 0.6907, 0.3436, 0.9633], ["O", 0.0025, 0.9991, 0.9632], ["Al", 0.4913, 0.1588, 0.7403], ["O", 0.6523, 0.0681, 0.8105], ["O", 0.4569, 0.3352, 0.9149], ["O", 0.882, 0.0664, 0.754], ["O", 0.4959, 0.1992, 0.8722], ["Al", 0.7802, 0.6651, 0.7273], ["Al", 0.1446, 0.5079, 0.9368], ["Al", 0.82, 0.3268, 0.9418], ["O", 0.1355, 0.3359, 0.9599], ["Al", 0.7127, 0.6825, 0.8341], ["O", 0.8577, 0.6668, 0.8179], ["Al", 0.317, 0.9986, 0.6778], ["Ga", 0.1572, 0.9854, 0.9394], ["O", 0.16, 0.2414, 0.7633], ["Ga", 0.4963, 0.8466, 0.6791], ["O", 0.533, 0.7173, 0.703], ["O", 0.6804, 0.3383, 0.6532], ["O", 0.3181, 0.966, 0.9161], ["O", 0.1465, 0.9546, 0.6999], ["O", 0.0014, 0.6726, 0.6951]]}, "structure_after_r2scan": {"lattice_angstrom": [[9.228, 5.328, 0.0], [-9.228, 5.328, 0.0], [0.0, 0.0, 44.562]], "sites_fractional": [["Si", 0.0003, 0.5007, 0.6148], ["Si", 0.1669, 0.8357, 0.6136], ["Si", 0.9983, 0.9963, 0.616], ["Si", 0.1694, 0.3353, 0.6161], ["Si", 0.3345, 0.6697, 0.6149], ["Si", 0.3336, 0.1667, 0.6163], ["Si", 0.5029, 0.5006, 0.6159], ["Si", 0.6653, 0.8336, 0.6149], ["Si", 0.5004, 0.0027, 0.6146], ["Si", 0.6673, 0.333, 0.615], ["Si", 0.8364, 0.6672, 0.6137], ["Si", 0.8321, 0.1687, 0.6161], ["C", 0.1669, 0.6674, 0.6009], ["C", 0.334, 0.0018, 0.6008], ["C", 0.1668, 0.1662, 0.6023], ["C", 0.3371, 0.503, 0.6018], ["C", 0.5005, 0.8359, 0.6009], ["C", 0.5, 0.3333, 0.6019], ["C", 0.6683, 0.6675, 0.6013], ["C", 0.8331, 0.0011, 0.602], ["C", 0.6657, 0.1677, 0.6006], ["C", 0.8327, 0.4986, 0.6008], ["C", 0.0004, 0.8325, 0.5997], ["C", 0.0015, 0.3343, 0.6018], ["Si", 0.1665, 0.6664, 0.5585], ["Si", 0.3334, 0.0006, 0.5584], ["Si", 0.1666, 0.1663, 0.5593], ["Si", 0.3342, 0.5006, 0.559], ["Si", 0.5002, 0.834, 0.5585], ["Si", 0.4996, 0.333, 0.5589], ["Si", 0.6668, 0.6668, 0.5586], ["Si", 0.8334, 0.0004, 0.5592], ["Si", 0.6664, 0.1668, 0.5585], ["Si", 0.8331, 0.4993, 0.5583], ["Si", 0.9999, 0.8331, 0.5581], ["Si", 0.0003, 0.3332, 0.5591], ["C", 0.1667, 0.5, 0.5445], ["C", 0.3333, 0.8333, 0.5445], ["C", 0.1667, 1.0, 0.5445], ["C", 0.3333, 0.3333, 0.5445], ["C", 0.5, 0.6667, 0.5445], ["C", 0.5, 0.1667, 0.5445], ["C", 0.6667, 0.5, 0.5445], ["C", 0.8333, 0.8333, 0.5445], ["C", 0.6667, 1.0, 0.5445], ["C", 0.8333, 0.3333, 0.5445], ["C", 0.0, 0.6667, 0.5445], ["C", 0.0, 0.1667, 0.5445], ["Si", 0.1667, 0.5, 0.502], ["Si", 0.3333, 0.8333, 0.502], ["Si", 0.1667, 1.0, 0.502], ["Si", 0.3333, 0.3333, 0.502], ["Si", 0.5, 0.6667, 0.502], ["Si", 0.5, 0.1667, 0.502], ["Si", 0.6667, 0.5, 0.502], ["Si", 0.8333, 0.8333, 0.502], ["Si", 0.6667, 1.0, 0.502], ["Si", 0.8333, 0.3333, 0.502], ["Si", 0.0, 0.6667, 0.502], ["Si", 0.0, 0.1667, 0.502], ["C", 0.1667, 0.6667, 0.4878], ["C", 0.3333, 0.0, 0.4878], ["C", 0.1667, 0.1667, 0.4878], ["C", 0.3333, 0.5, 0.4878], ["C", 0.5, 0.8333, 0.4878], ["C", 0.5, 0.3333, 0.4878], ["C", 0.6667, 0.6667, 0.4878], ["C", 0.8333, 0.0, 0.4878], ["C", 0.6667, 0.1667, 0.4878], ["C", 0.8333, 0.5, 0.4878], ["C", 0.0, 0.8333, 0.4878], ["C", 0.0, 0.3333, 0.4878], ["Si", 0.1667, 0.6667, 0.4454], ["Si", 0.3333, 0.0, 0.4454], ["Si", 0.1667, 0.1667, 0.4454], ["Si", 0.3333, 0.5, 0.4454], ["Si", 0.5, 0.8333, 0.4454], ["Si", 0.5, 0.3333, 0.4454], ["Si", 0.6667, 0.6667, 0.4454], ["Si", 0.8333, 0.0, 0.4454], ["Si", 0.6667, 0.1667, 0.4454], ["Si", 0.8333, 0.5, 0.4454], ["Si", 0.0, 0.8333, 0.4454], ["Si", 0.0, 0.3333, 0.4454], ["C", 1.0, 0.5, 0.4315], ["C", 0.1667, 0.8333, 0.4315], ["C", 0.0, 0.0, 0.4315], ["C", 0.1667, 0.3333, 0.4315], ["C", 0.3333, 0.6667, 0.4315], ["C", 0.3333, 0.1667, 0.4315], ["C", 0.5, 0.5, 0.4315], ["C", 0.6667, 0.8333, 0.4315], ["C", 0.5, 1.0, 0.4315], ["C", 0.6667, 0.3333, 0.4315], ["C", 0.8333, 0.6667, 0.4315], ["C", 0.8333, 0.1667, 0.4315], ["Si", 1.0, 0.5, 0.389], ["Si", 0.1667, 0.8333, 0.389], ["Si", 0.0, 0.0, 0.389], ["Si", 0.1667, 0.3333, 0.389], ["Si", 0.3333, 0.6667, 0.389], ["Si", 0.3333, 0.1667, 0.389], ["Si", 0.5, 0.5, 0.389], ["Si", 0.6667, 0.8333, 0.389], ["Si", 0.5, 1.0, 0.389], ["Si", 0.6667, 0.3333, 0.389], ["Si", 0.8333, 0.6667, 0.389], ["Si", 0.8333, 0.1667, 0.389], ["C", 0.1667, 0.6667, 0.3748], ["C", 0.3333, 0.0, 0.3748], ["C", 0.1667, 0.1667, 0.3748], ["C", 0.3333, 0.5, 0.3748], ["C", 0.5, 0.8333, 0.3748], ["C", 0.5, 0.3333, 0.3748], ["C", 0.6667, 0.6667, 0.3748], ["C", 0.8333, 0.0, 0.3748], ["C", 0.6667, 0.1667, 0.3748], ["C", 0.8333, 0.5, 0.3748], ["C", 0.0, 0.8333, 0.3748], ["C", 0.0, 0.3333, 0.3748], ["H", 0.1667, 0.6667, 0.3508], ["H", 0.3333, 0.0, 0.3508], ["H", 0.1667, 0.1667, 0.3508], ["H", 0.3333, 0.5, 0.3508], ["H", 0.5, 0.8333, 0.3508], ["H", 0.5, 0.3333, 0.3508], ["H", 0.6667, 0.6667, 0.3508], ["H", 0.8333, 0.0, 0.3508], ["H", 0.6667, 0.1667, 0.3508], ["H", 0.8333, 0.5, 0.3508], ["H", 0.0, 0.8333, 0.3508], ["H", 0.0, 0.3333, 0.3508], ["Si", 0.9971, 0.4979, 0.0005], ["Si", 0.1686, 0.8317, 0.0013], ["Si", 0.0006, 0.9973, 0.0004], ["Si", 0.1614, 0.3318, 0.9977], ["Si", 0.3264, 0.6603, 0.0012], ["Si", 0.3322, 0.1618, 0.9974], ["Si", 0.5001, 0.5062, 0.9977], ["Si", 0.6669, 0.8343, 0.0017], ["Si", 0.4974, 0.9949, 0.0008], ["Si", 0.6691, 0.3349, 0.9987], ["Si", 0.8325, 0.6638, 0.9982], ["Si", 0.8338, 0.1666, 0.001], ["C", 0.1631, 0.6637, 0.0151], ["C", 0.3344, 0.9999, 0.0146], ["C", 0.167, 0.1671, 0.0124], ["C", 0.3295, 0.4953, 0.0132], ["C", 0.4967, 0.8286, 0.0147], ["C", 0.4992, 0.3343, 0.0108], ["C", 0.668, 0.6673, 0.0137], ["C", 0.835, 0.0009, 0.0141], ["C", 0.6651, 0.1643, 0.0134], ["C", 0.8326, 0.4998, 0.0142], ["C", 0.9997, 0.8311, 0.0134], ["C", 0.9986, 0.3319, 0.0143], ["Si", 0.1656, 0.6659, 0.0569], ["Si", 0.3338, 0.0004, 0.0566], ["Si", 0.1673, 0.1675, 0.0556], ["Si", 0.3323, 0.4984, 0.0559], ["Si", 0.4988, 0.832, 0.0568], ["Si", 0.4996, 0.3336, 0.055], ["Si", 0.6669, 0.6662, 0.0561], ["Si", 0.834, 0.0004, 0.0567], ["Si", 0.6663, 0.1663, 0.0562], ["Si", 0.8332, 0.5003, 0.0562], ["Si", 0.9997, 0.8325, 0.0562], ["Si", 1.0, 0.333, 0.0565], ["C", 0.1667, 0.5, 0.0705], ["C", 0.3333, 0.8333, 0.0705], ["C", 0.1667, 1.0, 0.0705], ["C", 0.3333, 0.3333, 0.0705], ["C", 0.5, 0.6667, 0.0705], ["C", 0.5, 0.1667, 0.0705], ["C", 0.6667, 0.5, 0.0705], ["C", 0.8333, 0.8333, 0.0705], ["C", 0.6667, 1.0, 0.0705], ["C", 0.8333, 0.3333, 0.0705], ["C", 0.0, 0.6667, 0.0705], ["C", 0.0, 0.1667, 0.0705], ["Si", 0.1667, 0.5, 0.113], ["Si", 0.3333, 0.8333, 0.113], ["Si", 0.1667, 1.0, 0.113], ["Si", 0.3333, 0.3333, 0.113], ["Si", 0.5, 0.6667, 0.113], ["Si", 0.5, 0.1667, 0.113], ["Si", 0.6667, 0.5, 0.113], ["Si", 0.8333, 0.8333, 0.113], ["Si", 0.6667, 1.0, 0.113], ["Si", 0.8333, 0.3333, 0.113], ["Si", 0.0, 0.6667, 0.113], ["Si", 0.0, 0.1667, 0.113], ["C", 0.1667, 0.6667, 0.1272], ["C", 0.3333, 0.0, 0.1272], ["C", 0.1667, 0.1667, 0.1272], ["C", 0.3333, 0.5, 0.1272], ["C", 0.5, 0.8333, 0.1272], ["C", 0.5, 0.3333, 0.1272], ["C", 0.6667, 0.6667, 0.1272], ["C", 0.8333, 0.0, 0.1272], ["C", 0.6667, 0.1667, 0.1272], ["C", 0.8333, 0.5, 0.1272], ["C", 0.0, 0.8333, 0.1272], ["C", 0.0, 0.3333, 0.1272], ["Si", 0.1667, 0.6667, 0.1695], ["Si", 0.3333, 0.0, 0.1695], ["Si", 0.1667, 0.1667, 0.1695], ["Si", 0.3333, 0.5, 0.1695], ["Si", 0.5, 0.8333, 0.1695], ["Si", 0.5, 0.3333, 0.1695], ["Si", 0.6667, 0.6667, 0.1695], ["Si", 0.8333, 0.0, 0.1695], ["Si", 0.6667, 0.1667, 0.1695], ["Si", 0.8333, 0.5, 0.1695], ["Si", 0.0, 0.8333, 0.1695], ["Si", 0.0, 0.3333, 0.1695], ["C", 1.0, 0.5, 0.1835], ["C", 0.1667, 0.8333, 0.1835], ["C", 0.0, 0.0, 0.1835], ["C", 0.1667, 0.3333, 0.1835], ["C", 0.3333, 0.6667, 0.1835], ["C", 0.3333, 0.1667, 0.1835], ["C", 0.5, 0.5, 0.1835], ["C", 0.6667, 0.8333, 0.1835], ["C", 0.5, 1.0, 0.1835], ["C", 0.6667, 0.3333, 0.1835], ["C", 0.8333, 0.6667, 0.1835], ["C", 0.8333, 0.1667, 0.1835], ["Si", 1.0, 0.5, 0.226], ["Si", 0.1667, 0.8333, 0.226], ["Si", 0.0, 0.0, 0.226], ["Si", 0.1667, 0.3333, 0.226], ["Si", 0.3333, 0.6667, 0.226], ["Si", 0.3333, 0.1667, 0.226], ["Si", 0.5, 0.5, 0.226], ["Si", 0.6667, 0.8333, 0.226], ["Si", 0.5, 1.0, 0.226], ["Si", 0.6667, 0.3333, 0.226], ["Si", 0.8333, 0.6667, 0.226], ["Si", 0.8333, 0.1667, 0.226], ["C", 0.1667, 0.6667, 0.2402], ["C", 0.3333, 0.0, 0.2402], ["C", 0.1667, 0.1667, 0.2402], ["C", 0.3333, 0.5, 0.2402], ["C", 0.5, 0.8333, 0.2402], ["C", 0.5, 0.3333, 0.2402], ["C", 0.6667, 0.6667, 0.2402], ["C", 0.8333, 0.0, 0.2402], ["C", 0.6667, 0.1667, 0.2402], ["C", 0.8333, 0.5, 0.2402], ["C", 0.0, 0.8333, 0.2402], ["C", 0.0, 0.3333, 0.2402], ["H", 0.1667, 0.6667, 0.2642], ["H", 0.3333, 0.0, 0.2642], ["H", 0.1667, 0.1667, 0.2642], ["H", 0.3333, 0.5, 0.2642], ["H", 0.5, 0.8333, 0.2642], ["H", 0.5, 0.3333, 0.2642], ["H", 0.6667, 0.6667, 0.2642], ["H", 0.8333, 0.0, 0.2642], ["H", 0.6667, 0.1667, 0.2642], ["H", 0.8333, 0.5, 0.2642], ["H", 0.0, 0.8333, 0.2642], ["H", 0.0, 0.3333, 0.2642], ["Ga", 0.0843, 0.0737, 0.7305], ["O", 0.5816, 0.5013, 0.8498], ["O", 0.355, 0.3595, 0.7067], ["Al", 0.0017, 0.7814, 0.8457], ["O", 0.3242, 0.8371, 0.6956], ["O", 0.5792, 0.8745, 0.756], ["O", 0.1572, 0.6891, 0.7542], ["O", 0.498, 0.0099, 0.6524], ["O", 0.5002, 0.3039, 0.7503], ["Ga", 0.486, 0.3366, 0.6816], ["O", 0.9685, 0.3935, 0.9133], ["O", 0.5592, 0.7603, 0.8694], ["Ga", 0.7293, 0.0208, 0.7334], ["Ga", 0.2492, 0.9966, 0.7892], ["Ga", 0.1701, 0.6526, 0.6767], ["Ga", 0.5886, 0.3948, 0.882], ["O", 0.2533, 0.4798, 0.835], ["O", 0.8435, 0.6639, 0.6513], ["O", 0.1432, 0.8187, 0.8108], ["Al", 0.2442, 0.7268, 0.8249], ["Al", 0.2921, 0.3196, 0.9041], ["Ga", 0.3847, 0.4169, 0.8324], ["Ga", 0.1752, 0.5375, 0.7416], ["O", 0.0285, 0.809, 0.9157], ["O", 0.707, 0.717, 0.9132], ["O", 0.491, 0.9718, 0.9636], ["Ga", 0.9792, 0.6364, 0.7864], ["O", 0.292, 0.7588, 0.8637], ["O", 0.1689, 0.847, 0.6509], ["O", 0.8299, 0.6581, 0.962], ["O", 0.4199, 0.8187, 0.8097], ["O", 0.9757, 0.2352, 0.8092], ["O", 0.8139, 0.1762, 0.6515], ["Al", 0.7555, 0.8699, 0.8842], ["O", 0.1634, 0.9286, 0.8643], ["O", 0.1863, 0.3479, 0.6517], ["O", 0.5232, 0.4996, 0.6535], ["Ga", 0.9879, 0.1292, 0.9377], ["O", 0.3225, 0.1402, 0.8155], ["Al", 0.5263, 0.9589, 0.7841], ["O", 0.4563, 0.4285, 0.7939], ["O", 0.4111, 0.0128, 0.7668], ["O", 0.9909, 0.9677, 0.6513], ["O", 0.3021, 0.6522, 0.9645], ["O", 0.2874, 0.4877, 0.9082], ["O", 0.8485, 0.7959, 0.8611], ["O", 0.7944, 0.4495, 0.7728], ["Al", 0.331, 0.8185, 0.9437], ["O", 0.1463, 0.9722, 0.7549], ["Ga", 0.3759, 0.6804, 0.889], ["Al", 0.6854, 0.1782, 0.6759], ["Al", 0.9952, 0.8347, 0.674], ["O", 0.0189, 0.6468, 0.8682], ["O", 0.9967, 0.5167, 0.6519], ["O", 0.9077, 0.3418, 0.8517], ["O", 0.2062, 0.6792, 0.9167], ["O", 0.8173, 0.0081, 0.915], ["Ga", 0.6236, 0.4557, 0.7761], ["O", 0.3413, 0.5381, 0.7542], ["O", 0.8375, 0.1683, 0.9622], ["O", 0.9938, 0.4815, 0.9635], ["Ga", 0.6588, 0.9989, 0.9375], ["Ga", 0.4797, 0.1523, 0.9167], ["O", 0.7731, 0.0039, 0.8556], ["O", 0.9316, 0.7092, 0.7512], ["Al", 0.8447, 0.6741, 0.9231], ["O", 0.6426, 0.6115, 0.7515], ["O", 0.6706, 0.8498, 0.9649], ["Al", 0.0701, 0.4097, 0.8273], ["Ga", 0.8275, 0.3496, 0.7419], ["Al", 0.8172, 0.1559, 0.834], ["Ga", 0.1127, 0.8054, 0.7303], ["O", 0.32, 0.1352, 0.961], ["O", 0.003, 0.3691, 0.7542], ["O", 0.7781, 0.4912, 0.8995], ["O", 0.504, 0.542, 0.962], ["O", 0.6486, 0.7479, 0.811], ["O", 0.8386, 0.7972, 0.6999], ["Ga", 0.6607, 0.6771, 0.6764], ["Al", 0.9207, 0.4655, 0.8818], ["O", 0.6611, 0.1652, 0.9207], ["O", 0.6402, 0.8125, 0.6517], ["O", 0.0885, 0.5644, 0.8094], ["O", 0.4822, 0.1545, 0.6996], ["O", 0.3502, 0.164, 0.6539], ["Ga", 0.3573, 0.3653, 0.7522], ["Al", 0.1702, 0.7958, 0.891], ["O", 0.692, 0.5161, 0.698], ["O", 0.3338, 0.6868, 0.6519], ["O", 0.4915, 0.7993, 0.9233], ["O", 0.1748, 0.5055, 0.701], ["Al", 0.1898, 0.3465, 0.6899], ["O", 0.059, 0.184, 0.7044], ["Ga", 0.598, 0.8602, 0.8324], ["O", 0.1452, 0.1494, 0.9158], ["Al", 0.8407, 0.5019, 0.676], ["O", 0.1871, 0.8365, 0.9648], ["O", 0.6502, 0.0163, 0.6973], ["O", 0.6776, 0.1614, 0.7488], ["Al", 0.5769, 0.6983, 0.9405], ["O", 0.3018, 0.2826, 0.8645], ["O", 0.806, 0.3451, 0.7008], ["Al", 0.0073, 0.2182, 0.7709], ["Ga", 0.3135, 0.1133, 0.8555], ["Ga", 0.5227, 0.6887, 0.7447], ["O", 0.6926, 0.3388, 0.9629], ["O", 0.0048, 0.996, 0.9631], ["Al", 0.5061, 0.1496, 0.7394], ["O", 0.6631, 0.0591, 0.8106], ["O", 0.4612, 0.3281, 0.9147], ["O", 0.8943, 0.0535, 0.7521], ["O", 0.5018, 0.1899, 0.8729], ["Al", 0.7884, 0.6585, 0.7267], ["Al", 0.1482, 0.5022, 0.9374], ["Al", 0.8233, 0.3224, 0.942], ["O", 0.138, 0.3336, 0.96], ["Al", 0.7211, 0.6722, 0.834], ["O", 0.8669, 0.6578, 0.8174], ["Al", 0.3234, 0.9965, 0.6766], ["Ga", 0.1583, 0.9781, 0.9397], ["O", 0.173, 0.2303, 0.7626], ["Ga", 0.4973, 0.8382, 0.6792], ["O", 0.5363, 0.7098, 0.703], ["O", 0.6758, 0.3362, 0.6534], ["O", 0.3207, 0.9588, 0.9162], ["O", 0.1494, 0.9532, 0.6999], ["O", 0.0062, 0.6677, 0.6952]]}, "definitions": "The barrier for holes is the channel's valence edge less the insulator's, and that for electrons is the insulator's conduction edge less the channel's. By our own rule, the glass's valence edge passes over one filled level for every 20 anions, which in oxides usually puts it 0.2 to 0.7 eV under the highest, and with nitrogen can put it further. Its conduction edge passes over up to as many empty levels that are spread over fewer than ten atoms.", "run_times": ["r²SCAN and HSE06 on the channel's crystal (8 atoms): 8 s on 16 vCPUs (Intel Xeon).", "melt, quench and vibrations of the glass with PET-MAD, 6 runs (125 atoms): 2,563 to 3,198 s each on 4 vCPUs (AMD EPYC).", "r²SCAN relaxation of the glass in the DFT code, 6 runs (125 atoms): 83 to 258 s each on 16 vCPUs (AMD EPYC).", "levels of the glass in the DFT code, once with HSE06 and twice with dielectric-dependent PBE0, 6 runs (125 atoms): 264 to 330 s each on 16 vCPUs (AMD EPYC).", "melt and quench of the insulator on the channel with PET-MAD, 10 runs (295 atoms): 912 to 1,939 s each on 16 vCPUs (AMD EPYC, Intel Xeon).", "r²SCAN relaxation of the stack in the DFT code, 10 runs (391 atoms): 160 to 506 s each on 16 vCPUs (AMD EPYC, Intel Xeon)."]}